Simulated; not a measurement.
{"series": "Ni between the atoms in In2O3, at each charge, as a scatterer of heat", "what_changes": "the charge", "about": "These values are gathered from the members' own records, and the series may have further members that aren't given here. A pair of members is compared in the methods that have both. The methods disagree on it if two put it in opposite orders, each by more than any stated margin, and it's otherwise too close to tell if one is within that margin. Signs are counted likewise. A percentage is null where the mean size is within the margin. Agreement between methods doesn't show that they're right.", "quantities": [{"quantity": "the thermal resistivity that 1e20 defects per cm³ add at 300 K, in m K/kW", "methods_and_checks": ["Each value is from VASP's force constants in that method, our T-matrix for one defect, and phono3py's Boltzmann equation, with our own sum over the three lowest branches. HSE06 and PBEsol take part of their force constants from r²SCAN, so the three aren't independent. Scattering by free carriers is left out, and for dopants that give them the measured added resistivity is typically four times r²SCAN's. For other impurities r²SCAN's is typically off by a factor of 1.6, either way. Both missed our pass mark of 1.5. Defects nearly always lower the conductivity, so the tally of signs says little here."], "members": [{"member": "a charge of +4", "r²SCAN": 58.8, "HSE06": 55.9, "PBEsol": 64.6}, {"member": "a charge of +2", "r²SCAN": 13.8, "HSE06": 14.4, "PBEsol": 18.4}], "agreement": {"all methods": {"on_each_member's_sign": {"agree": 2, "disagree": 0}, "on_each_pair's_order": {"agree": 1, "disagree": 0}}, "HSE06 against r²SCAN": {"on_each_member's_sign": {"agree": 2, "disagree": 0}, "on_each_pair's_order": {"agree": 1, "disagree": 0}, "mean_difference": -1.15, "mean_absolute_difference_as_percent_of_the_mean_size": 4.8, "mean_absolute_difference_in_changes_between_members_as_percent_of_their_mean_size": 7.8}, "PBEsol against r²SCAN": {"on_each_member's_sign": {"agree": 2, "disagree": 0}, "on_each_pair's_order": {"agree": 1, "disagree": 0}, "mean_difference": 5.2, "mean_absolute_difference_as_percent_of_the_mean_size": 14.3, "mean_absolute_difference_in_changes_between_members_as_percent_of_their_mean_size": 2.7}}}, {"quantity": "the fall in the conductivity, as a mean over directions, at 300 K with 1e20 defects per cm³, in per cent", "methods_and_checks": ["Each value is from VASP's force constants in that method, our T-matrix for one defect, and phono3py's Boltzmann equation, with our own sum over the three lowest branches. HSE06 and PBEsol take part of their force constants from r²SCAN, so the three aren't independent. Scattering by free carriers is left out, and for dopants that give them the measured added resistivity is typically four times r²SCAN's. For other impurities r²SCAN's is typically off by a factor of 1.6, either way. Both missed our pass mark of 1.5. Defects nearly always lower the conductivity, so the tally of signs says little here."], "members": [{"member": "a charge of +4", "r²SCAN": 43.1, "HSE06": 40.7, "PBEsol": 44.1}, {"member": "a charge of +2", "r²SCAN": 15.1, "HSE06": 15.1, "PBEsol": 18.3}], "agreement": {"margin": 1.0, "all methods": {"on_each_member's_sign": {"agree": 2, "disagree": 0}, "on_each_pair's_order": {"agree": 1, "disagree": 0}}, "HSE06 against r²SCAN": {"on_each_member's_sign": {"agree": 2, "disagree": 0}, "on_each_pair's_order": {"agree": 1, "disagree": 0}, "mean_difference": -1.2, "mean_absolute_difference_as_percent_of_the_mean_size": 4.1, "mean_absolute_difference_in_changes_between_members_as_percent_of_their_mean_size": 8.6}, "PBEsol against r²SCAN": {"on_each_member's_sign": {"agree": 2, "disagree": 0}, "on_each_pair's_order": {"agree": 1, "disagree": 0}, "mean_difference": 2.1, "mean_absolute_difference_as_percent_of_the_mean_size": 7.2, "mean_absolute_difference_in_changes_between_members_as_percent_of_their_mean_size": 7.9}}}]}